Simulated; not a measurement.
{"formula": "C3H16N2O8P2", "space_group": "C2/c", "property": "orbital make-up of the electronic states", "method": {"name": "r²SCAN+rVV10, with Löwdin's projections of the states", "program": "our DFT code", "known_error": "In our tests on 61 crystals, our DFT code and VASP agreed within 0.05 eV on a centre and 1 point on a share nine times in ten, but another choice of orbitals often changes a share by 10 to 60% of itself, and typically moves a centre by 0.1 eV, or by 0.3 for an early metal's d and 0.7 for a metal's p."}, "notes": ["Our DFT code projects the states on free atoms' orbitals, made orthogonal by Löwdin's method, and our own script averages over energy, so counts and shares are approximate.", "A shell's centre is the mean energy of the middle 80% of its filled states, over all its element's atoms, and its marks are the means around their 10% and 90% points. Its count includes its share of the bonds, so a formally empty shell has one too.", "What a shell has below the lowest energy that is counted, as in the 2s bands of N, O and F, is left out, so its count can be short.", "Energies are from the valence-band top, and states are counted down to −12 eV. A shell may have gaps between its marks, so its centre is a mean and needn't be a level. Weight in a distant band can pull a mark far out, and the centre too.", "The shares of the highest filled and the lowest empty state are means over any states that are degenerate with them. Those within 0.3 eV can differ, since a flatter band nearby can outweigh that state.", "The remaining notes are on the crystal's structure and ground state.", "In a crystal of molecules, the gap in r²SCAN+rVV10 was typically 35 to 45% narrower than by G₀W₀ in our tests."], "caution": "Some of these results are doubtful; see the notes after them.", "structure": {"cell": {"a": 18.473, "b": 4.474, "c": 14.645, "beta": 127.13}, "sites": [["C", "4e", 0, 0.1393, 0.25], ["C", "8f", 0.0835, 0.3304, 0.2972], ["H", "8f", -0.009, 0.2223, 0.943], ["H", "8f", 0.0118, -0.0046, 0.3182], ["H", "8f", 0.0751, 0.4702, 0.2303], ["H", "8f", 0.0974, 0.4725, 0.3666], ["H", "8f", 0.1566, 0.3896, 0.6498], ["H", "8f", 0.1576, 0.0146, 0.2803], ["H", "8f", 0.177, 0.0106, 0.4104], ["H", "8f", 0.2215, 0.2797, 0.3786], ["P", "8f", 0.1374, 0.1575, 0.0776], ["O", "8f", 0.0506, 0.3148, 0.9706], ["O", "8f", 0.1072, 0.084, 0.6222], ["O", "8f", 0.1881, 0.4099, 0.1711], ["O", "8f", 0.1976, 0.048, 0.0477], ["N", "8f", 0.1649, 0.1411, 0.3441]], "relaxed_in": "r²SCAN+rVV10", "starting_structure": "a measured one from the Crystallography Open Database"}, "values": {"filled_shells": {"C 2p": {"electrons_per_atom": 3.0, "centre_eV": -4.21, "lower_mark_eV": -8.1, "upper_mark_eV": -1.9}, "H 1s": {"electrons_per_atom": 0.5, "centre_eV": -5.73, "lower_mark_eV": -9.6, "upper_mark_eV": -2.2}, "P 3p": {"electrons_per_atom": 1.1, "centre_eV": -4.96, "lower_mark_eV": -7.8, "upper_mark_eV": -2.1}, "O 2p": {"electrons_per_atom": 5.0, "centre_eV": -2.6, "lower_mark_eV": -7.2, "upper_mark_eV": -0.2}, "N 2p": {"electrons_per_atom": 4.0, "centre_eV": -6.34, "lower_mark_eV": -8.8, "upper_mark_eV": -2.8}}, "shares_within_0.3_eV_of_the_valence_band_top_percent": {"O 2p": 96, "N 2p": 2, "C 2p": 1, "the rest": 1}, "shares_within_0.3_eV_of_the_conduction_band_bottom_percent": {"H 1s": 39, "C 2p": 10, "O 2p": 3, "P 3p": 1, "the rest": 47}, "shares_of_the_highest_filled_state_percent": {"O 2p": 97, "the rest": 1}, "shares_of_the_lowest_empty_state_percent": {"H 1s": 39, "C 2p": 11, "O 2p": 2, "the rest": 48}}, "ground_state": {"method": "r²SCAN+rVV10", "program": "our DFT code", "energy_above_hull_meV_per_atom": 39, "magnetic_order": "none"}, "notes_on_the_results": {"notes": ["The rest of the states lies in shells that aren't named, such as most elements' outer s, or in no orbital, as between the atoms. At the conduction-band bottom it is so large that the named shells are a poor description."]}, "run_times": {"this_property": ["Our DFT code, r²SCAN+rVV10 single point with density of states (62 atoms, 6×6×6 k-mesh, 13×13×13 k-mesh for the density of states): 17 min on 16 vCPUs (Intel Xeon)."]}}